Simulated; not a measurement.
{"formula": "Sr3Ni6Si2P4", "space_group": "Immm", "property": "Bader charges", "method": {"name": "r²SCAN, with Bader's analysis of the density", "program": "our DFT code", "known_error": "In our tests on over 100 crystals, our DFT code's and VASP's mean charges of an element differed by 0.01 e in the median, and by about 0.3 e at most, in perchlorates, where our DFT code's match a calculation with all the electrons."}, "notes": ["Sites are numbered by element in the order of the structure's list, and are given only where an element's atoms differ by 0.05 e or more.", "A Bader charge is not an oxidation state: in a salt it's usually smaller, and in an alloy it also counts how the atoms share the space.", "Our own script averages the atoms' charges, and gives any maximum of the density on a bond between two like atoms of a non-metal or metalloid to those atoms.", "Electrons between the atoms, as in an electride, count as an atom's unless the density has a maximum there."], "values": {"mean_charges_e": {"Sr": 1.4, "Ni": -0.12, "Si": -0.1, "P": -0.82}, "charges_of_unlike_sites_e": {"Sr1": 1.43, "Sr2": 1.38, "Ni1": -0.16, "Ni2": -0.1}, "mean_basin_volumes_Å3": {"Sr": 17.7, "Ni": 13.1, "Si": 17.3, "P": 20.7}}, "structure": {"cell": {"a": 3.928, "b": 10.706, "c": 11.844}, "sites": [["Sr", "2a", 0, 0, 0], ["Sr", "4i", 0, 0, 0.3087], ["Ni", "4h", 0, 0.2296, 0.5], ["Ni", "8l", 0, 0.2612, 0.1563], ["Si", "4g", 0, 0.3849, 0], ["P", "8l", 0, 0.3343, 0.3362]], "relaxed_in": "r²SCAN", "starting_structure": "a calculated one, made by putting other elements into a structure from the Materials Project or the Crystallography Open Database and relaxing it with the learned potential PET-OMat"}, "ground_state": {"method": "r²SCAN", "program": "our DFT code", "energy_above_hull_meV_per_atom": 63, "magnetic_order": "none"}, "run_times": {"this_property": ["Our DFT code, r²SCAN single point with Bader charges (15 atoms, 375 k-points): 24 s on 16 vCPUs (AMD EPYC)."]}}